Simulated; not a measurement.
{"formula": "ScVO4", "space_group": "I4_1/a", "property": "pair of antisites", "of": {"defect": "Sc and V on each other's sites", "charge": 0}, "method": {"name": "r²SCAN supercell, relaxed in a fixed cell", "program": "dft", "known_error": "It wasn't checked against measurement; in our tests larger cells changed it by up to 0.52 eV, and may change it by more where the two atoms aren't neighbours or leave their sites."}, "notes": ["Two nearby atoms of unlike elements, from among Sc and V, were exchanged in a supercell of 108 atoms that repeats every 10.6 Å, and all atoms were relaxed in the fixed cell.", "Only the neutral defect was calculated, though in a crystal with a gap a charged one may cost less.", "The remaining notes are on the crystal's structure and ground state.", "In our tests on thirteen oxides of pentavalent V, the gap in r²SCAN was from 13% narrower than the measured one to 30% wider, and more often wider."], "values": {"energy_to_exchange_two_nearby_atoms_eV": 3.31}, "structure": {"origin_choice": 2, "cell": {"a": 4.851, "c": 10.621}, "sites": [["Sc", "4a", 0, 0.25, 0.125], ["V", "4b", 0, 0.25, 0.625], ["O", "16f", 0.1617, 0.0111, 0.2928]], "relaxed_in": "r²SCAN", "starting_structure": "a calculated one from the Open Quantum Materials Database"}, "ground_state": {"method": "r²SCAN", "program": "dft", "energy_above_hull_meV_per_atom": 24, "magnetic_order": "none"}, "notes_on_the_results": {"notes": ["The cheapest pair is Sc–V (3.43 Å), whose exchange takes 3.31 eV.", "The mean distance to the atoms that were nearest to each site goes from 2.23 to 2.14 Å with V on Sc's site (8 O, which end at 1.67 to 2.85 Å) and from 1.73 to 2.03 Å with Sc on V's site (4 O, which end at 1.97 to 2.18 Å). Those atoms are each site's nearest before the swap, and needn't be so afterwards. The distances that shorten by 0.4 Å or more, to under 3.6 Å, are 1 O–V from 2.19 to 1.67 Å, 1 O–V from 2.19 to 1.78 Å, 2 O–O from 3.33 to 2.72 Å, 2 O–O from 3.33 to 2.80 Å and 1 O–O from 4.02 to 2.88 Å. One O atom moves by 0.8 Å.", "The crystal's gap in r²SCAN is 2.77 eV, and the swap leaves 4.0 empty states in it, about 2.2 eV above the valence band. Further empty levels lie down to about 0.3 eV under the conduction band, and its filled levels lie up to about 0.1 eV above the valence band.", "A learned potential (PET-OMat) gave DFT its first guesses, and found no other low minimum by pushing the atoms around this pair, leaving aside any in which it goes back. Also relaxed: Sc–V (3.60 Å), 0.43 eV higher.", "The remaining notes are on the crystal's structure and ground state.", "The crystal lies 24 meV per atom above another structure of this formula, a measured one (COD 4501809) in space group I4_1/amd."]}, "run_times": {"this_property": ["The learned potential PET-OMat, relaxations of a supercell with an antisite pair (108 atoms, 2 defect positions): 2.7 min on 16 vCPUs (Intel Xeon).", "r²SCAN relaxation in a fixed cell, 3 runs (108 atoms, 4 k-points): from 38 s (6 steps) to 51 s (9 steps) on 16 vCPUs (AMD EPYC), summing to 2.3 min.", "r²SCAN single point, 5 runs (108 atoms): from 40 s (4 k-points, spin-polarised) to 2.1 min (3×3×3 k-mesh) on 16 vCPUs (AMD EPYC), summing to 4.9 min.", "r²SCAN single point, 2 runs (12 atoms): 6 s (36 k-points) and 10 s (243 k-points) on 4 vCPUs (AMD EPYC).", "Together these used 2.7 vCPU-hours.", "Its runs, timed or not, include those on the perfect crystal."]}}